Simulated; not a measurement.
{"formula": "CuScO2", "space_group": "P6_3/mmc", "property": "point defect", "of": {"defect": "O vacancy"}, "method": {"name": "r²SCAN supercell at one k-point, searched from several starting structures in PBEsol, corrected for its size, and set against HSE06's band edges", "program": "VASP 6.6.1, with our DFT code for the band edges and the permittivity, and pydefect 0.10.1 for the correction", "known_error": "Seven anion vacancies' levels were 0.6 eV from measured ones on average; formation energies were 0.5 eV off for Schottky and Frenkel pairs, nearly all in halides, and a like calculation of neutral oxygen vacancies was 0.8 eV off."}, "notes": ["Charges from +2 to −4 were calculated, in a supercell of 72 atoms whose images lie 9.6 Å apart. There, at one mean-value k-point, away from Γ, VASP relaxed 17 defect structures with PBEsol, and then, with r²SCAN, the best at each charge that the defect held. A relaxation stops, often at its first step in the second functional, once it is predicted to gain under 4 meV more in the first or 8 meV in the second, and that gain is counted. One that runs out of steps may have up to 50 meV left. The size correction (after Kumagai and Oba) uses a static permittivity of 8.0 to 14.7 by axis.", "O₂ is taken as no richer than at 1000 K and 1 bar, and all else is at 0 K.", "The remaining notes are on the crystal's structure and ground state.", "r²SCAN binds monovalent Cu in oxides too weakly against divalent Cu and the metal, by about 0.1 eV for each Cu atom in our test against measurement. So it makes Cu₂O unstable against CuO and Cu, though the real one is stable.", "r²SCAN puts Cu's and Ag's filled d levels too high, so such a compound's gap is typically 0.8 to 1.5 eV too narrow, and can close."], "caution": "Some of these results are doubtful; see the notes after them.", "values": {"host_band_gap_eV": 3.67, "stable_charges": [2, 1, 0], "further_charges_may_be_stable": true, "transition_levels": [{"charges": "+2/+1", "above_valence_band_eV": 0.7, "below_conduction_band_eV": 2.97}, {"charges": "+1/0", "above_valence_band_eV": 1.15, "below_conduction_band_eV": 2.51}], "formation_energy_with_fermi_level_at_valence_band_top_eV": {"+2": 2.19, "+1": 2.89, "0": 4.04}, "formation_energy_with_fermi_level_in_mid_gap_eV": 4.04, "growth_for_these_energies": {"favours_the_defect": "most", "chemical_potentials_from_elements_at_0_K_eV": {"O": -1.54}, "in_equilibrium_with": ["the phases into which the crystal would decompose, in its place", "elemental Cu", "solid Sc₂O₃ from the Materials Project"]}, "unpaired_electrons": {"+2": 0, "+1": 1, "0": 0}, "capture_of_a_carrier": {"charge_before": 1, "captures": "electron", "zero_phonon_line_eV": 2.51, "relaxation_energy_eV": 0.52, "mean_phonon_energy_meV": 43, "huang_rhys_factor": 11.9, "classical_barrier_to_nonradiative_capture_eV": 1.93, "emission_peak_if_radiative_eV": 2.0, "emission_width_at_300_K_eV": 0.43}}, "structure": {"cell": {"a": 3.216, "c": 11.351}, "sites": [["Cu", "2c", "1/3", "2/3", 0.25], ["Sc", "2a", 0, 0, 0], ["O", "4f", "1/3", "2/3", 0.0895]], "relaxed_in": "r²SCAN", "starting_structure": "a measured one from the Crystallography Open Database"}, "ground_state": {"method": "r²SCAN", "program": "our DFT code", "energy_above_hull_meV_per_atom": 12, "magnetic_order": "none"}, "notes_on_the_results": {"notes": ["Aligned by the mean electrostatic potential, HSE06's valence-band top lies 0.69 eV below r²SCAN's, and its conduction-band bottom 0.36 eV above r²SCAN's, whose gap is 2.62 eV with the supercell's settings. Unless it is said below, a deep level stays put while those edges move, so its depth changes by that edge's shift.", "At a charge of +2, its nearest Cu (at first 1.82 Å away) moves about 0.4 Å outwards, and its 3 nearest Sc (at first 2.12 Å away) move about 0.25 Å outwards. At a charge of +1, with one unpaired electron and 41% of the atoms' spin on three Cu and one Sc, its nearest Cu (at first 1.82 Å away) moves about 0.1 Å inwards, and its 3 nearest Sc (at first 2.12 Å away) move about 0.1 Å outwards. At a charge of 0, its nearest Cu (at first 1.82 Å away) moves about 0.3 Å inwards, and its 3 nearest Sc (at first 2.12 Å away) move by under 0.05 Å on average. At a charge of −2, its nearest Cu (at first 1.82 Å away) moves about 0.25 Å inwards, and its 3 nearest Sc (at first 2.12 Å away) move by under 0.05 Å on average. At a charge of −4, its nearest Cu (at first 1.82 Å away) moves about 0.3 Å inwards, and its 3 nearest Sc (at first 2.12 Å away) move about 0.05 Å inwards.", "These energies put the crystal 12 meV per atom above its competing phases of other formulas, which is within the functional's error, so it is taken as level with them, which narrows the chemical potentials' range or fixes them.", "At a charge of +1 the defect can capture an electron from the conduction-band bottom, which frees 2.51 eV. The atoms then move, by 3.7 amu^½ Å in mass-weighted distance, and give 0.52 eV to phonons, so the emission peaks at 2.00 eV. Of that relaxation, 0.19 eV is the correction for the cell's size, mostly for the ions' polarisation beyond it. The motion and its forces are only those within the cell. By the forces that set off that motion, the phonons' mean energy is 43 meV, and so the Huang–Rhys factor is 12. That makes the band 0.35 eV wide at half its height in the cold, and 0.43 eV at 300 K. The two states' parabolas cross 1.9 eV up, which is the classical barrier to capture without light. Any error in HSE06's gap passes into these energies. Stiff modes rule the phonons' mean energy, so the Huang–Rhys factor is a lower bound. The electron is taken from its band's edge, though by this method it first traps itself in this crystal, by perhaps 0.50 eV, which would lower the zero-phonon line by as much. In our tests in GaN, this method's emission peaks were 0.15 to 0.9 eV too low.", "At a charge of −4 the defect has more electrons than its kind usually holds. The extra electrons may be trapped on the host's atoms beside it, and no run shows whether they would be lower if trapped far away.", "At a charge of −2, but for the move of the conduction-band bottom to HSE06's, electrons are bound hardly more deeply than in the perfect crystal, if at all, and may lie on the host. So that charge isn't counted. At a charge of −4, but for the move of the conduction-band bottom to HSE06's, electrons are bound hardly more deeply than in the perfect crystal, if at all, and may lie on the host. So that charge isn't counted. Whether a charge more negative than 0 is stable isn't known, since that turns on an energy that this method can't give.", "These numbers aren't settled, and are only for information. With the Fermi level at the valence-band top, the formation energy came out at 7.08 eV at a charge of −1, 9.75 eV at −2, 12.71 eV at −3 and 15.63 eV at −4. Counted from the valence-band top, the runs put the level (0/−2) at 2.85 eV and the level (−2/−4) at 2.94 eV.", "HSE06 often makes so wide a gap too narrow, by a few tenths of an eV or, in the widest, by over 2 eV, so levels may lie further from one edge or both than is given, and one just inside the true gap may be missed. The edges' error also passes into the formation energies of charged states, and of those with a shallow or localised carrier."]}, "run_times": {"this_property": ["Our DFT code, r²SCAN single point (8 atoms, 98 k-points): 5 s on 4 vCPUs (AMD EPYC).", "Our DFT code, HSE06 single point with band energies (8 atoms, 98 k-points, bands at 4 k-points): 30 s on 16 vCPUs (AMD EPYC).", "Our DFT code, r²SCAN single point with band energies (8 atoms, 243 k-points, bands at 4 k-points): 5 s on 4 vCPUs (AMD EPYC).", "Our DFT code, r²SCAN DFPT Γ-point phonons, permittivity and Born charges with their ground state (8 atoms, 243 k-points, further k-points of its own for the field's response): 18 s on 16 vCPUs (AMD EPYC).", "pydefect, finite-size charge corrections, 21 runs: 2 to 4 s each on 4 vCPUs, summing to 58 s.", "Its runs, timed or not, include those on the perfect crystal, and any on an element, but not those behind its hull of competing phases."]}}